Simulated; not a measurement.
{"formula": "Nb2RuPdSn2", "space_group": "I-42d", "property": "electric field gradients and quadrupole couplings", "method": {"name": "r²SCAN", "program": "dft", "known_error": "In our tests on 74 crystals, 83 quadrupole couplings of various elements lay typically 10% from the measured ones, and within 25% four times in five, though small ones can be far off."}, "notes": ["The gradients are for atoms at rest. Vzz is the tensor's principal value of largest size. A coupling is the size of eQVzz/h, for the isotope's tabulated quadrupole moment Q (Stone, IAEA, INDC(NDS)-0833, 2021).", "Spin–orbit coupling is left out, which can move the gradients at and beside Sn. In our tests it moved some heavy elements' by next to nothing, and Bi's in Bi₂Se₃ by over half.", "The remaining notes are on the crystal's structure and ground state.", "In an intermetallic compound, boride, carbide or silicide of a transition metal, the gap in r²SCAN can be too wide as well as too narrow."], "caution": "Some of these results are doubtful; see the notes after them.", "values": {"sites": {"Nb": {"Vzz_1e21_V_per_m2": -3.33, "asymmetry": 0.79, "Vzz_axis": "at 34° to its shortest bond (to Ru)", "isotope": "93Nb", "quadrupole_coupling_size_MHz": 25.8, "highest_NQR_line_MHz": 4.08}, "Ru": {"Vzz_1e21_V_per_m2": 1.26, "asymmetry": 0.0, "isotope": "101Ru", "quadrupole_coupling_size_MHz": 14.0, "highest_NQR_line_MHz": 4.2}, "Pd": {"Vzz_1e21_V_per_m2": null}, "Sn": {"Vzz_1e21_V_per_m2": -2.92, "asymmetry": 0.8}}}, "structure": {"cell": {"a": 6.203, "c": 12.373}, "sites": [["Nb", "8d", 0.2377, 0.25, 0.125], ["Ru", "4a", 0, 0, 0], ["Pd", "4b", 0, 0, 0.5], ["Sn", "8d", 0.7477, 0.25, 0.125]], "relaxed_in": "r²SCAN", "starting_structure": "a calculated one from the Open Quantum Materials Database"}, "ground_state": {"method": "r²SCAN", "program": "dft", "energy_above_hull_meV_per_atom": 2, "magnetic_order": "none"}, "notes_on_the_results": {"notes": ["In 10²¹ V/m², Vzz comes out as −1.03 (asymmetry 0.00) at Pd. That isn't given as a value, since it's what is left of large parts that cancel, on which our codes have disagreed.", "By Löwdin's projections, Nb's d orbitals hold 4.14 electrons, and dxy + dx²−y² − (dxz + dyz)/2 − dz² is −0.13, with z along the axis of Vzz. These counts move charge from anions to cations, so they compare only between sites with like neighbours, and to about 0.03 electron. A positive imbalance makes Vzz more positive, but uneven p orbitals, which aren't counted, often outweigh it.", "Where the asymmetry is near 1, Vzz's sign and axis say little."]}, "run_times": {"this_property": ["r²SCAN single point with electric field gradients (12 atoms, 144 k-points): 22 s on 4 vCPUs (AMD EPYC).", "r²SCAN single point (12 atoms, 144 k-points): 25 s on 4 vCPUs (AMD EPYC).", "Together these used 3.1 vCPU-minutes."]}}